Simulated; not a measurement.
{"formula": "SrGe2B2O8", "space_group": "Pnma", "property": "spin–orbit splittings at the band edges", "method": {"name": "r²SCAN with spin–orbit coupling", "program": "dft", "known_error": "In our tests on 11 semiconductors with no atom heavier than tellurium, r²SCAN's split-off energies were typically 5% under the measured ones (in Carrier and Wei, arXiv:cond-mat/0403409), while its gaps are usually too narrow, and its spin splittings have had only one test against measurement (Sakano et al., arXiv:1205.3005)."}, "notes": ["The bands, and so the gap, were made self-consistent with spin–orbit coupling, with no atom moved.", "The crystal has an inversion, which with time reversal keeps every level twofold, so no band's spins are split.", "The remaining notes are on the crystal's structure and ground state.", "The gap in r²SCAN is typically 20 to 30% too narrow, by our tests."], "values": {"r²SCAN_gap_without_the_coupling_eV": 4.69, "r²SCAN_gap_with_the_coupling_eV": 4.69, "valence_top_at": "Γ", "conduction_bottom_at": "Γ", "valence_spin_splitting_meV": 0, "valence_spin_splitting_coefficient_α_eV_Å": 0, "conduction_spin_splitting_meV": 0, "conduction_spin_splitting_coefficient_α_eV_Å": 0}, "structure": {"cell": {"a": 8.271, "b": 8.116, "c": 9.175}, "sites": [["Sr", "4c", 0.1117, 0.25, 0.0702], ["Ge", "8d", 0.052, 0.0528, 0.6898], ["B", "8d", 0.2408, 0.0859, 0.4183], ["O", "4c", 0.3075, 0.25, 0.4357], ["O", "4c", 0.4697, 0.25, 0.8288], ["O", "8d", 0.108, 0.0862, 0.3145], ["O", "8d", 0.1246, 0.0267, 0.8674], ["O", "8d", 0.1951, 0.0038, 0.558]], "relaxed_in": "r²SCAN", "starting_structure": "a measured one from the Crystallography Open Database"}, "ground_state": {"method": "r²SCAN", "program": "dft", "energy_above_hull_meV_per_atom": 6, "magnetic_order": "none"}, "notes_on_the_results": {"notes": ["Without the coupling, neither edge is a threefold level that lies clear of the other bands, so no split-off energy is given."]}, "run_times": {"this_property": ["r²SCAN+SOC single point with band energies (52 atoms, 3×3×3 k-mesh, with a search for the band edges over many further k-points): 49 s on 16 vCPUs (AMD EPYC)."]}}